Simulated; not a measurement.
{"formula": "TiSnO3", "space_group": "R-3", "property": "point defect", "of": {"defect": "Cl on O's site"}, "method": {"name": "r²SCAN+rVV10 supercell at one k-point, searched from several starting structures in PBEsol, relaxed in VASP, given its energies by single points in our DFT code, corrected for its size, and set against HSE06's band edges", "program": "VASP 6.6.1 for the supercells' structures, with our DFT code for their energies, our DFT code for the band edges and the permittivity, and pydefect 0.10.1 for the correction", "known_error": "Twenty donors' levels were 0.15 eV from measured ones on average, but the seven deeper than 0.1 eV were 0.4 off and the worst 1.4; formation energies were 0.5 eV off for Schottky and Frenkel pairs, nearly all in halides, and a like calculation of neutral oxygen vacancies was 0.8 eV off. All those tests but the oxygen vacancies' had VASP's energies for the supercells, and not our DFT code's. The cells weren't relaxed again in our DFT code, which would usually change the energies only slightly."}, "notes": ["Charges from +1 to −1 were calculated, in a supercell of 60 atoms whose images lie 10.1 Å apart. There, at one mean-value k-point, away from Γ, VASP relaxed ten defect structures with PBEsol, and then, with r²SCAN+rVV10, the best at each charge that the defect held. A relaxation stops, often at its first step in the second functional, once it is predicted to gain under 4 meV more in the first or 8 meV in the second, and that gain is counted. One that runs out of steps may have up to 50 meV left. The size correction (after Kumagai and Oba) uses a static permittivity of 10 to 30 by axis.", "Only the nearest neighbours are listed, so longer bonds may be left out.", "The remaining notes are on the crystal's structure and ground state.", "The gap in r²SCAN+rVV10 is typically 20 to 30% too narrow, by our tests."], "caution": "Some of these results are doubtful; see the notes after them.", "structure": {"cell": {"a": 5.061, "c": 20.541}, "sites": [["Ti", "6c", 0, 0, 0.1701], ["Sn", "6c", 0, 0, 0.393], ["O", "18f", 0.0012, 0.3554, 0.5519]], "relaxed_in": "r²SCAN+rVV10", "starting_structure": "a calculated one from the Materials Project"}, "values": {"host_band_gap_eV": 1.89, "stable_charges": [1], "further_charges_may_be_stable": true, "transition_levels": [], "formation_energy_with_fermi_level_at_valence_band_top_eV": {"+1": 0.11}, "formation_energy_with_fermi_level_in_mid_gap_eV": 1.05, "growth_for_these_energies": {"favours_the_defect": "most", "chemical_potentials_from_elements_at_0_K_eV": {"Cl": -1.83, "O": -2.93}, "in_equilibrium_with": ["the phases into which the crystal would decompose, in its place", "solid SnO₂ from the Materials Project", "solid SnCl₂ from the Materials Project"]}}, "ground_state": {"method": "r²SCAN+rVV10", "program": "our DFT code", "energy_above_hull_meV_per_atom": 27, "magnetic_order": "none"}, "notes_on_the_results": {"notes": ["Aligned by the mean electrostatic potential, HSE06's valence-band top lies 0.17 eV below r²SCAN+rVV10's, and its conduction-band bottom 0.53 eV above r²SCAN+rVV10's, whose gap is 1.19 eV with the supercell's settings. These values leave out spin–orbit coupling, which hardly changes the ground state's gap. Unless it is said below, a deep level stays put while those edges move, so its depth changes by that edge's shift.", "The formation energies and levels are from single points in our DFT code with r²SCAN+rVV10, at the same k-point, on the structures that VASP relaxed: the perfect cell's and the defect's at charges of +1, 0 and −1, and also as the trapped electron distorts it. The elements' energies are our DFT code's too, as the chemical potentials are. The structures, the spins, the orbitals that decide which states count and the relaxation that follows a capture are VASP's. So are r²SCAN's own gap and band edges above, and the energy by which the perfect crystal traps a carrier, which therefore compares only roughly with the energies here.", "It isn't known whether the defect can turn negative.", "At a charge of +1, it has 2 Ti at 2.52 to 2.62 Å, 1 Sn at 2.76 Å and 4 O at 2.96 to 3.06 Å, where O had 2 Ti at 1.92 to 1.99 Å, 1 Sn at 2.12 Å and 4 O at 2.83 Å, and lies 0.7 Å off the site, and one Sn atom has moved 1.0 Å away from the defect's site. At a charge of 0 the defect has the localised electron. It is shared by two Ti, which close from 2.92 to 2.74 Å and hold 39% and 37% of its orbital.", "These energies put the crystal 27 meV per atom above its competing phases of other formulas, which is within the functional's error, so it is taken as level with them, which narrows the chemical potentials' range or fixes them.", "The following capture's numbers are only for information, and aren't settled, since the energy of one of its two charges isn't. At a charge of 0 the defect can capture a hole from the valence-band top, which frees 1.40 eV. The atoms then move, by 1.9 amu^½ Å in mass-weighted distance, and give 0.67 eV to phonons, so the emission peaks at 0.73 eV. Of that relaxation, 0.24 eV is the correction for the cell's size, mostly for the ions' polarisation beyond it. The motion and its forces are only those within the cell. By the forces that set off that motion, the phonons' mean energy is 67 meV, and so the Huang–Rhys factor is 10.0. That makes the band 0.50 eV wide at half its height in the cold, and 0.54 eV at 300 K. The two states' parabolas cross 0.20 eV up, which is the classical barrier to capture without light. Any error in HSE06's gap passes into these energies.", "At a charge of −1 the extra electrons spread widely from each of the search's usual starting structures that settled in PBEsol, whose conduction band lies too low. So four distorted starting structures were relaxed again at a k-point where that band lies 0.16 eV higher. None gave a settled structure with those electrons localised in the gap. A DX centre isn't ruled out.", "An electron traps itself beside it by 0.49 eV, and in the perfect crystal by 0.37 eV, both by VASP, so the defect hardly binds it, and the energy and levels at a charge of 0 aren't counted.", "These numbers aren't settled, and are only for information. With the Fermi level at the valence-band top, the formation energy came out at 1.51 eV at a charge of 0. A localised carrier's energy is from an orbital of the distorted cell without it, and moves with its band edge from r²SCAN to HSE06. Counted from the valence-band top, the runs put the level (+1/0) at 1.40 eV.", "Cl₂ and O₂ are taken as no richer than at 1000 K and 1 bar, and all else is at 0 K. The supercell's shape and volume were held, and the strain around this Cl reaches its images, so the formation energies may be too high or too low."]}, "run_times": {"this_property": ["Our DFT code, r²SCAN single point, 2 runs (10 atoms): 6 s (81 k-points) and 10 s (256 k-points) on 4 vCPUs (AMD EPYC).", "Our DFT code, r²SCAN single point with band energies, 3 runs (10 atoms, 81 k-points): from 8 s (bands at 33 k-points) to 10 s (bands at 69 k-points) on 4 vCPUs (AMD EPYC), summing to 26 s.", "Our DFT code, HSE06 single point with band energies (10 atoms, 108 k-points, bands at 2 k-points): 52 s on 16 vCPUs (Intel Xeon).", "Our DFT code, r²SCAN single point with band energies (10 atoms, 196 k-points, bands at 4 k-points): 5 s on 4 vCPUs (AMD EPYC 9R45).", "Our DFT code, r²SCAN DFPT Γ-point phonons, permittivity and Born charges with their ground state (10 atoms, 108 k-points, further k-points of its own for the field's response): 67 s on 4 vCPUs (Intel Xeon 6975P-C).", "pydefect, finite-size charge corrections, 14 runs: 2 to 4 s each on 4 vCPUs, summing to 32 s.", "Our DFT code, r²SCAN+rVV10 single point, 5 runs (60 atoms, 1 k-point): from 17 s to 47 s (spin-polarised) on 4 vCPUs (Intel Xeon), summing to 2.3 min.", "Our DFT code, r²SCAN+rVV10 single point with band energies, 2 runs (10 atoms, 196 k-points): 10 s (bands at 16 k-points) and 11 s (bands at 4 k-points) on 4 vCPUs (Intel Xeon).", "Its runs, timed or not, include those on the perfect crystal, and any on an element, but not those behind its hull of competing phases."]}}